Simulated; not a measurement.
{"formula": "NaCePdSe3", "space_group": "P2_1/m", "property": "Bader charges", "method": {"name": "r²SCAN+rVV10, with Bader's analysis of the density", "program": "our DFT code", "known_error": "In our tests on over 100 crystals, our DFT code's and VASP's mean charges of an element differed by 0.01 e in the median, and by about 0.3 e at most, in perchlorates, where our DFT code's match a calculation with all the electrons."}, "notes": ["Sites are numbered by element in the order of the structure's list, and are given only where an element's atoms differ by 0.05 e or more.", "A Bader charge is not an oxidation state: in a salt it's usually smaller, and in an alloy it also counts how the atoms share the space.", "Our own script averages the atoms' charges, and gives any maximum of the density on a bond between two like atoms of a non-metal or metalloid to those atoms.", "Electrons between the atoms, as in an electride, count as an atom's unless the density has a maximum there.", "The remaining notes are on the crystal's structure and ground state.", "r²SCAN leaves the 4f electron of trivalent Ce at the Fermi level, which can make an insulator a metal. A partly filled 4f shell has several states in r²SCAN, and a calculation can end in one that is up to 0.1 eV per atom above the lowest."], "structure": {"cell": {"a": 8.134, "b": 4.189, "c": 9.098, "beta": 102.3}, "sites": [["Na", "2e", 0.1878, 0.25, 0.2246], ["Ce", "2e", 0.686, 0.25, 0.1669], ["Pd", "2e", 0.0976, 0.25, 0.5675], ["Se", "2e", 0.0912, 0.25, 0.861], ["Se", "2e", 0.5637, 0.25, 0.8388], ["Se", "2e", 0.7688, 0.25, 0.4873]], "relaxed_in": "r²SCAN+rVV10", "starting_structure": "a calculated one from the Alexandria database"}, "values": {"mean_charges_e": {"Na": 0.87, "Ce": 1.81, "Pd": -0.01, "Se": -0.89}, "charges_of_unlike_sites_e": {"Se1": -1.01, "Se2": -1.13, "Se3": -0.53}, "mean_basin_volumes_Å3": {"Na": 10.1, "Ce": 19.4, "Pd": 19.5, "Se": 34.1}}, "ground_state": {"method": "r²SCAN+rVV10", "program": "our DFT code", "energy_above_hull_meV_per_atom": 130, "magnetic_order": "none"}, "run_times": {"this_property": ["Our DFT code, r²SCAN+rVV10 single point with Bader charges (12 atoms, 288 k-points): 30 s on 16 vCPUs (AMD EPYC)."]}}